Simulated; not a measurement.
{"formula": "NiZr3S6", "space_group": "R-3", "property": "magnetic ground state among collinear orders", "method": {"name": "r²SCAN", "program": "dft", "known_error": "On metals of V to Ni other than oxides and halides in our tests, it told rightly whether a magnet has a net moment or is an antiferromagnet in 82 of 96, made strong magnets' net moments 14% too large on average, and gave moments to 13 of 22 that have no magnetic order. Its competing phases and elements may have used any of our builds. Put on one zero, their energies agreed within 0.13 meV per atom in nine of ten, but about one magnetic run in fifty ended in another state."}, "notes": ["The moments are spins alone, and a site's is that within a sphere whose radius is about 0.4 of its atom's shortest bond.", "A label such as Zr1 counts that element's sites, in the structure's order.", "Plain r²SCAN's moments in the antiferromagnetic metals that we tested were about right where the measured ones are large, but 1 to 2 μB too high where those are about 2 μB or less. Plain r²SCAN also gives moments, small or large, to many metals that have no magnetic order.", "Without a U, r²SCAN can turn an insulating sulfide or selenide with moments into a metal, as r²SCAN did GaV₄S₈ in our tests, though most such metals had no gap in HSE06 either."], "caution": "Some of these results are doubtful; see the notes after them.", "values": {"magnetic_order": "antiferromagnetic", "kind_of_order_is_decided_in_this_method": true, "net_moment_μB_per_formula_unit": 0.0, "site_moments_μB": {"Ni": [0.85, -0.85], "Zr1": [0.03, -0.03]}, "list_of_orders": [{"order": "the ground state's order (spins opposed in 2/3 of the Ni–Ni pairs at 6.26 Å and 2/3 at 6.84 Å)", "energy_meV_per_magnetic_atom": -12.2}, {"order": "parallel spins", "energy_meV_per_magnetic_atom": 0}, {"order": "spins opposed in 2/3 of the Ni–Ni pairs at 6.26 Å and 1/3 at 6.84 Å", "energy_meV_per_magnetic_atom": 20}, {"order": "spins opposed in none of the Ni–Ni pairs at 6.26 Å and all at 6.84 Å", "energy_meV_per_magnetic_atom": 32}]}, "structure": {"cell": {"a": 6.254, "c": 17.455}, "sites": [["Ni", "3a", 0, 0, 0], ["Zr", "3b", 0, 0, 0.5], ["Zr", "6c", 0, 0, 0.1742], ["S", "18f", 0.0057, 0.3244, 0.0801]], "relaxed_in": "r²SCAN", "starting_structure": "a calculated one from the Alexandria database"}, "ground_state": {"method": "r²SCAN", "program": "dft", "energy_above_hull_meV_per_atom": 61}, "notes_on_the_results": {"notes": ["By their coarse meshes of k-points, the list's energies can be several meV off.", "Spins are opposed in 2/3 of the Ni–Ni pairs at 6.25 Å and in 2/3 at 6.85 Å. The spins form alternating (012) layers, 4.6 Å apart. With its spins parallel, the net moment is 0.43 μB per formula unit, which counts the spin outside the spheres too.", "This is the lowest state found from seven collinear starts. The list's distances and energies, per Ni, are from rougher runs with fewer k-points, on the structure relaxed from parallel spins. With the two compared states relaxed and with the full k-points, this state lies 13.2 meV per Ni below parallel spins. The list leaves out the state without moments, which lies at +60."]}}